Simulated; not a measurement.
{"series": "F, at the vacancy that O79 leaves in a stack of amorphous Al₂O₃ on amorphous InGa₃Zn₂O₈, and in stacks made from the same glass, by the channel's share of In among In and Ga", "what_changes": "the channel's share of In among In and Ga, and with it the glass's own bonds and built-in field, as it rearranged when its cations were replaced. So a change between members is partly an accident of this small cell, and needn't have the sign of the mean over a film", "about": "These values are gathered from the members' own records, and the series may have further members that aren't given here. A pair of members is compared in the methods that have both. The methods disagree on it if two put it in opposite orders, each by more than any stated margin, and it's otherwise too close to tell if one is within that margin. Signs are counted likewise. A percentage is null where the mean size is within the margin. Agreement between methods doesn't show that they're right.", "quantities": [{"quantity": "the binding energy against the free atoms or radicals, in eV, with the Fermi level at mid-gap in the material that each member names", "methods_and_checks": [{"for": ["50%: a vacancy of O, with amorphous InGaZnO₄"], "about": "Plane-wave PAW DFT, with waves that fade out about a cutoff of 510 eV and end at 561, the one k-point (¼, ¼, ¼) and 0.01 eV of Gaussian smearing. The meta-GGA r²SCAN and the screened hybrid HSE06 each relaxed all the atoms, at a fixed lattice. The learned potential PET-MAD proposed the forms. Each defect is in its lowest held charge, and a group such as OH is whole unless a note says otherwise. A layer's band edges are calculated apart, in the same functional on a k-mesh, and lined up by the potential at its inner atoms. They are the bulk material's, and lack a thin layer's confinement, though a monolayer's are those of the lone sheet. A crystal's have r²SCAN's shift from spin–orbit coupling, which nothing else has, and a glass's lie in the tails of its bands. Against 10 measured activation energies of H₂'s reaction with dangling bonds and of the H's loss, with zero-point terms, HSE06 was 0.35 eV off on average (16% of their size). That missed our marks, but beat predicting no change between like cases. The others' mean misses were: HISS 0.36 eV (17%), r²SCAN 0.39 eV (18%). At the Si and Ge of a channel, its barriers counted from H₂ in the gas were on average 0.33 eV too low (21%), and its energies to free an H atom 0.48 eV too high (18%). Some of the measured barriers count from H₂ dissolved in the oxide, which could move that first error by 0.1 eV (6%) either way. Those are all in Si, SiGe, SiC or SiO₂, and no other material's, passivant's or step's energy was checked. r²SCAN's anharmonic X–H stretches were on average 2.6% from 12 measured ones, some of them on free surfaces. That failed our check, as it did no better between like cases than predicting no change. Against 10 measured levels of dangling bonds at Si and SiC under SiO₂, HSE06 was 0.58 eV off on average (28% of the gap). That failed our check, as it did no better between like cases than predicting no change. On Si its +1/0 levels were on average 0.31 eV too low (28%), and its 0/−1 levels 0.13 eV too high (12%). On SiC those of a C adatom over a second-layer C, which may not be the measured centre, were 2.01 eV too high (62%). Against 46 measured levels of main-group defects in bulk crystals, placed in the middle of such stacks' channels, HSE06 gave a value for 43, and was 0.13 eV off on average (7% of the gap). That missed our marks, but beat predicting no change between like cases. Against 24 measured levels of transition metals placed likewise, HSE06 was 0.18 eV off on average (13% of the gap). That passed our check. Against 9 measured levels in insulators, which are less surely assigned, HSE06 gave a value for 7, and was 0.54 eV off on average (8% of the insulator's calculated gap), mostly too low. That missed our marks, but beat predicting no change between like cases. Against 36 measured valence offsets at insulators, HSE06 was 0.73 eV off on average (36% of their size), mostly too low. That missed our marks, but beat predicting no change between like cases. HSE06's isotropic hyperfine couplings were a median of 22% from 9 measured ones. That missed our marks, but beat predicting no change between like cases. For amorphous Al₂O₃ on amorphous InGaZnO₄, the HSE06 barrier for holes from amorphous InGaZnO₄ into amorphous Al₂O₃, as a mean over its interfaces, is 1.21 eV (127%) under one laboratory's measurement, and has the opposite sign, so which side's band edge is the higher is probably wrong here."}, {"for": ["75%: a vacancy of O, with amorphous In₃GaZn₂O₈"], "about": "Plane-wave PAW DFT, with waves that fade out about a cutoff of 510 eV and end at 561, the one k-point (¼, ¼, ¼) and 0.01 eV of Gaussian smearing. The meta-GGA r²SCAN and the screened hybrid HSE06 each relaxed all the atoms, at a fixed lattice. The learned potential PET-MAD proposed the forms. Each defect is in its lowest held charge, and a group such as OH is whole unless a note says otherwise. A layer's band edges are calculated apart, in the same functional on a k-mesh, and lined up by the potential at its inner atoms. They are the bulk material's, and lack a thin layer's confinement, though a monolayer's are those of the lone sheet. A crystal's have r²SCAN's shift from spin–orbit coupling, which nothing else has, and a glass's lie in the tails of its bands. Against 10 measured activation energies of H₂'s reaction with dangling bonds and of the H's loss, with zero-point terms, HSE06 was 0.35 eV off on average (16% of their size). That missed our marks, but beat predicting no change between like cases. The others' mean misses were: HISS 0.36 eV (17%), r²SCAN 0.39 eV (18%). At the Si and Ge of a channel, its barriers counted from H₂ in the gas were on average 0.33 eV too low (21%), and its energies to free an H atom 0.48 eV too high (18%). Some of the measured barriers count from H₂ dissolved in the oxide, which could move that first error by 0.1 eV (6%) either way. Those are all in Si, SiGe, SiC or SiO₂, and no other material's, passivant's or step's energy was checked. r²SCAN's anharmonic X–H stretches were on average 2.6% from 12 measured ones, some of them on free surfaces. That failed our check, as it did no better between like cases than predicting no change. Against 10 measured levels of dangling bonds at Si and SiC under SiO₂, HSE06 was 0.58 eV off on average (28% of the gap). That failed our check, as it did no better between like cases than predicting no change. On Si its +1/0 levels were on average 0.31 eV too low (28%), and its 0/−1 levels 0.13 eV too high (12%). On SiC those of a C adatom over a second-layer C, which may not be the measured centre, were 2.01 eV too high (62%). Against 46 measured levels of main-group defects in bulk crystals, placed in the middle of such stacks' channels, HSE06 gave a value for 43, and was 0.13 eV off on average (7% of the gap). That missed our marks, but beat predicting no change between like cases. Against 24 measured levels of transition metals placed likewise, HSE06 was 0.18 eV off on average (13% of the gap). That passed our check. Against 9 measured levels in insulators, which are less surely assigned, HSE06 gave a value for 7, and was 0.54 eV off on average (8% of the insulator's calculated gap), mostly too low. That missed our marks, but beat predicting no change between like cases. Against 36 measured valence offsets at insulators, HSE06 was 0.73 eV off on average (36% of their size), mostly too low. That missed our marks, but beat predicting no change between like cases. HSE06's isotropic hyperfine couplings were a median of 22% from 9 measured ones. That missed our marks, but beat predicting no change between like cases."}], "members": [{"member": "50%: a vacancy of O, with amorphous InGaZnO₄", "note": "At mid-gap HSE06 has the charge +2 when bare, and +1 with the passivant. Bare: In r²SCAN charge +2 lies 0.55 eV lower, by its relaxation alone, once the defect has moved to a site nearby, which isn't counted here.", "HSE06": 4.83, "HISS": 4.96, "r²SCAN": 5.48}, {"member": "75%: a vacancy of O, with amorphous In₃GaZn₂O₈", "note": "At mid-gap HSE06 has the charge +2 when bare, and +1 with the passivant. Bare: In r²SCAN charge +2 lies 0.52 eV lower, by its relaxation alone, once the defect has moved to a site nearby, which isn't counted here. ", "HSE06": 4.42, "HISS": 4.43, "r²SCAN": 5.09}], "agreement": {"margin": 0.05, "all methods": {"on_each_member's_sign": {"agree": 2, "disagree": 0}, "on_each_pair's_order": {"agree": 1, "disagree": 0}}, "HISS against HSE06": {"on_each_member's_sign": {"agree": 2, "disagree": 0}, "on_each_pair's_order": {"agree": 1, "disagree": 0}, "mean_difference": 0.07, "mean_absolute_difference_as_percent_of_the_mean_size": 1.5, "mean_absolute_difference_in_changes_between_members_as_percent_of_their_mean_size": 29.3}, "r²SCAN against HSE06": {"on_each_member's_sign": {"agree": 2, "disagree": 0}, "on_each_pair's_order": {"agree": 1, "disagree": 0}, "mean_difference": 0.66, "mean_absolute_difference_as_percent_of_the_mean_size": 14.3, "mean_absolute_difference_in_changes_between_members_as_percent_of_their_mean_size": 4.9}}}, {"quantity": "the energy that passivation takes up, in eV, with atoms exchanged with their elements and the Fermi level at mid-gap in the material that each member names", "methods_and_checks": [{"for": ["50%: a vacancy of O, with amorphous InGaZnO₄"], "about": "Plane-wave PAW DFT, with waves that fade out about a cutoff of 510 eV and end at 561, the one k-point (¼, ¼, ¼) and 0.01 eV of Gaussian smearing. The meta-GGA r²SCAN and the screened hybrid HSE06 each relaxed all the atoms, at a fixed lattice. The learned potential PET-MAD proposed the forms. Each defect is in its lowest held charge, and a group such as OH is whole unless a note says otherwise. A layer's band edges are calculated apart, in the same functional on a k-mesh, and lined up by the potential at its inner atoms. They are the bulk material's, and lack a thin layer's confinement, though a monolayer's are those of the lone sheet. A crystal's have r²SCAN's shift from spin–orbit coupling, which nothing else has, and a glass's lie in the tails of its bands. Against 10 measured activation energies of H₂'s reaction with dangling bonds and of the H's loss, with zero-point terms, HSE06 was 0.35 eV off on average (16% of their size). That missed our marks, but beat predicting no change between like cases. The others' mean misses were: HISS 0.36 eV (17%), r²SCAN 0.39 eV (18%). At the Si and Ge of a channel, its barriers counted from H₂ in the gas were on average 0.33 eV too low (21%), and its energies to free an H atom 0.48 eV too high (18%). Some of the measured barriers count from H₂ dissolved in the oxide, which could move that first error by 0.1 eV (6%) either way. Those are all in Si, SiGe, SiC or SiO₂, and no other material's, passivant's or step's energy was checked. r²SCAN's anharmonic X–H stretches were on average 2.6% from 12 measured ones, some of them on free surfaces. That failed our check, as it did no better between like cases than predicting no change. Against 10 measured levels of dangling bonds at Si and SiC under SiO₂, HSE06 was 0.58 eV off on average (28% of the gap). That failed our check, as it did no better between like cases than predicting no change. On Si its +1/0 levels were on average 0.31 eV too low (28%), and its 0/−1 levels 0.13 eV too high (12%). On SiC those of a C adatom over a second-layer C, which may not be the measured centre, were 2.01 eV too high (62%). Against 46 measured levels of main-group defects in bulk crystals, placed in the middle of such stacks' channels, HSE06 gave a value for 43, and was 0.13 eV off on average (7% of the gap). That missed our marks, but beat predicting no change between like cases. Against 24 measured levels of transition metals placed likewise, HSE06 was 0.18 eV off on average (13% of the gap). That passed our check. Against 9 measured levels in insulators, which are less surely assigned, HSE06 gave a value for 7, and was 0.54 eV off on average (8% of the insulator's calculated gap), mostly too low. That missed our marks, but beat predicting no change between like cases. Against 36 measured valence offsets at insulators, HSE06 was 0.73 eV off on average (36% of their size), mostly too low. That missed our marks, but beat predicting no change between like cases. HSE06's isotropic hyperfine couplings were a median of 22% from 9 measured ones. That missed our marks, but beat predicting no change between like cases. For amorphous Al₂O₃ on amorphous InGaZnO₄, the HSE06 barrier for holes from amorphous InGaZnO₄ into amorphous Al₂O₃, as a mean over its interfaces, is 1.21 eV (127%) under one laboratory's measurement, and has the opposite sign, so which side's band edge is the higher is probably wrong here."}, {"for": ["75%: a vacancy of O, with amorphous In₃GaZn₂O₈"], "about": "Plane-wave PAW DFT, with waves that fade out about a cutoff of 510 eV and end at 561, the one k-point (¼, ¼, ¼) and 0.01 eV of Gaussian smearing. The meta-GGA r²SCAN and the screened hybrid HSE06 each relaxed all the atoms, at a fixed lattice. The learned potential PET-MAD proposed the forms. Each defect is in its lowest held charge, and a group such as OH is whole unless a note says otherwise. A layer's band edges are calculated apart, in the same functional on a k-mesh, and lined up by the potential at its inner atoms. They are the bulk material's, and lack a thin layer's confinement, though a monolayer's are those of the lone sheet. A crystal's have r²SCAN's shift from spin–orbit coupling, which nothing else has, and a glass's lie in the tails of its bands. Against 10 measured activation energies of H₂'s reaction with dangling bonds and of the H's loss, with zero-point terms, HSE06 was 0.35 eV off on average (16% of their size). That missed our marks, but beat predicting no change between like cases. The others' mean misses were: HISS 0.36 eV (17%), r²SCAN 0.39 eV (18%). At the Si and Ge of a channel, its barriers counted from H₂ in the gas were on average 0.33 eV too low (21%), and its energies to free an H atom 0.48 eV too high (18%). Some of the measured barriers count from H₂ dissolved in the oxide, which could move that first error by 0.1 eV (6%) either way. Those are all in Si, SiGe, SiC or SiO₂, and no other material's, passivant's or step's energy was checked. r²SCAN's anharmonic X–H stretches were on average 2.6% from 12 measured ones, some of them on free surfaces. That failed our check, as it did no better between like cases than predicting no change. Against 10 measured levels of dangling bonds at Si and SiC under SiO₂, HSE06 was 0.58 eV off on average (28% of the gap). That failed our check, as it did no better between like cases than predicting no change. On Si its +1/0 levels were on average 0.31 eV too low (28%), and its 0/−1 levels 0.13 eV too high (12%). On SiC those of a C adatom over a second-layer C, which may not be the measured centre, were 2.01 eV too high (62%). Against 46 measured levels of main-group defects in bulk crystals, placed in the middle of such stacks' channels, HSE06 gave a value for 43, and was 0.13 eV off on average (7% of the gap). That missed our marks, but beat predicting no change between like cases. Against 24 measured levels of transition metals placed likewise, HSE06 was 0.18 eV off on average (13% of the gap). That passed our check. Against 9 measured levels in insulators, which are less surely assigned, HSE06 gave a value for 7, and was 0.54 eV off on average (8% of the insulator's calculated gap), mostly too low. That missed our marks, but beat predicting no change between like cases. Against 36 measured valence offsets at insulators, HSE06 was 0.73 eV off on average (36% of their size), mostly too low. That missed our marks, but beat predicting no change between like cases. HSE06's isotropic hyperfine couplings were a median of 22% from 9 measured ones. That missed our marks, but beat predicting no change between like cases."}], "members": [{"member": "50%: a vacancy of O, with amorphous InGaZnO₄", "note": "At mid-gap HSE06 has the charge +2 when bare, and +1 with the passivant. Bare: In r²SCAN charge +2 lies 0.55 eV lower, by its relaxation alone, once the defect has moved to a site nearby, which isn't counted here.", "HSE06": -4.05, "HISS": -4.31, "r²SCAN": -4.63}, {"member": "75%: a vacancy of O, with amorphous In₃GaZn₂O₈", "note": "At mid-gap HSE06 has the charge +2 when bare, and +1 with the passivant. Bare: In r²SCAN charge +2 lies 0.52 eV lower, by its relaxation alone, once the defect has moved to a site nearby, which isn't counted here. ", "HSE06": -3.64, "HISS": -3.78, "r²SCAN": -4.23}], "agreement": {"margin": 0.05, "all methods": {"on_each_member's_sign": {"agree": 2, "disagree": 0}, "on_each_pair's_order": {"agree": 1, "disagree": 0}}, "HISS against HSE06": {"on_each_member's_sign": {"agree": 2, "disagree": 0}, "on_each_pair's_order": {"agree": 1, "disagree": 0}, "mean_difference": -0.2, "mean_absolute_difference_as_percent_of_the_mean_size": 5.2, "mean_absolute_difference_in_changes_between_members_as_percent_of_their_mean_size": 29.3}, "r²SCAN against HSE06": {"on_each_member's_sign": {"agree": 2, "disagree": 0}, "on_each_pair's_order": {"agree": 1, "disagree": 0}, "mean_difference": -0.585, "mean_absolute_difference_as_percent_of_the_mean_size": 15.2, "mean_absolute_difference_in_changes_between_members_as_percent_of_their_mean_size": 2.4}}}]}